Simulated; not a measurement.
{"material": "amorphous SiO₂/largely crystalline HfO₂ with an oxide layer of 50% Ba and 50% La", "family": "dipole layers between amorphous silica and largely crystalline hafnia", "design": {"dopant": "Ba", "codopant": "La", "share": 50}, "added_cations_1e14_per_cm2": {"Ba": 3.63, "La": 3.63}, "method": "Learned potentials made this structure. NEP89 quenched the two films, and PET-MAD relaxed them, and then, with every mass set to 25 u, melted the middle of the stack at 5000 K, held it at 3200 K for 4.5 ps, cooled it to 1400 K in 9 ps and then to 100 K, and relaxed it. r²SCAN at 500 eV (PAW, Γ point, dipole correction) then relaxed it for up to 12 steps, towards 0.12 eV/Å. Atoms tagged 0 stayed where the potentials put them, and those tagged 2 moved as one body. The undoped stacks' and crystalline oxides' values were calculated beforehand in the DFT code, with the same PAW files. A threshold shift is the vacuum step of a blank, which is the same stack with a layer of HfO₂, less this stack's.", "check_against_measurements": "This method missed its check: for six elements, differences between mean shifts were 0.32 V off, where 0.25 was allowed and predicting no change gives 0.44. That supports a large change's direction, and not its size. The other quantities are unchecked. No measured shift was compared for Ba.", "limits": "There is no silicon channel, gate metal or fixed charge, and the layer was put at the interface by hand. The potentials have no explicit long-range electrostatics. PET-MAD's energies favour large dipoles more than r²SCAN's do, so it probably exaggerates differences between layers. The slab's free faces can set its gap. The melt's height is fixed by an assumed volume for each oxide, which the added thickness mostly repeats.", "note": "This is one small glass. Its step scatters from glass to glass by 0.6 to 1.2 V, depending on the layer, so only the mean of many is a prediction. A state's shares are as the DFT code divides it among the atoms, and another division would give other shares.", "zero_of_the_shifts": "The blank only adds HfO₂ to HfO₂, which should shift nothing, yet its vacuum step lies 0.26 ± 0.05 V from that of the stack with no layer, for an unknown cause. So the zero of these shifts is unsure by about that much, and those from the blank were mostly more negative than the measured ones.", "threshold_shift_of_all_cells_V": {"mean": -1.017, "standard_error": 0.071, "cells": 128, "mean_from_the_stack_with_no_layer": -0.752}, "r2SCAN": {"vacuum_step_hafnia_less_silica_eV": -0.375, "slab_gap_eV": 4.039, "highest_filled_state_shares": {"O": 0.95, "Si": 0.0, "Hf": 0.05, "Ba": 0.0, "La": 0.0}, "lowest_empty_state_shares": {"O": 0.38, "Si": 0.0, "Hf": 0.43, "Ba": 0.0, "La": 0.2}, "threshold_shift_V": -1.251, "largest_force_left_eV_per_angstrom": 0.075, "dopants": {"Ba": {"effective_coordination_number": 5.34, "oxygen_bond_angstrom": 2.712, "share_of_its_oxygens_on_Si": 0.64, "share_of_its_oxygens_on_Hf": 0.59}, "La": {"effective_coordination_number": 5.75, "oxygen_bond_angstrom": 2.476, "share_of_its_oxygens_on_Si": 0.24, "share_of_its_oxygens_on_Hf": 0.76}}, "Si_O_Si_bridges": 42, "oxygens_on_one_Si": 12, "O_O_bonds": 0}, "structure_from_the_learned_potentials": {"cell_angstrom": [10.5, 10.5, 30.0], "elements": "O Si O O O O O O O O O O O Si Si Si O O Si Si O O O O Si Si O Si Si O Si O Si O O O O Si O Si Si O O O Si O O O O O Si O O O O O O O Si O Si O Si O O Si Si Si Si O O O O Hf O O O Hf O O O Hf O O Hf O O Hf Hf O O Hf O O O O Hf O O O O Hf Hf O Hf O Hf Hf O Hf O O O Hf O O Hf O O Hf O O O Hf Hf O Hf O O O O Hf Hf O O Hf O O O O O Hf O O Ba La Ba O O O La Ba O O O O La O O Ba La O", "tags": "100110001110111100110010000011100110110001111101011010011110000111001100121121222111221122211111122121222221211212221121221121112212211221112221111111111111111111", "positions_angstrom": [[7.279, 9.102, 11.934], [8.002, 7.991, 6.329], [7.133, 3.147, 7.7], [7.951, 6.548, 9.782], [1.008, 6.484, 10.955], [8.863, 3.274, 5.792], [6.727, 7.056, 5.942], [1.797, 2.548, 8.779], [9.294, 7.352, 12.389], [5.355, 9.377, 13.716], [5.0, 5.406, 13.194], [3.029, 1.208, 6.865], [9.736, 9.92, 12.488], [5.907, 9.897, 12.277], [10.485, 3.435, 12.151], [5.963, 8.591, 15.147], [7.755, 9.486, 5.667], [6.931, 1.698, 5.443], [4.746, 4.853, 11.725], [2.134, 9.613, 16.767], [6.109, 5.636, 8.075], [7.339, 0.576, 7.803], [0.347, 3.42, 10.57], [2.779, 5.827, 8.681], [5.842, 5.8, 6.488], [6.678, 1.872, 8.57], [9.803, 2.257, 8.248], [6.895, 0.259, 6.245], [4.384, 8.798, 9.741], [0.85, 6.265, 13.665], [0.042, 6.25, 12.29], [10.271, 7.116, 8.46], [10.006, 3.238, 6.929], [1.631, 0.48, 12.571], [4.826, 3.204, 11.584], [5.298, 10.439, 6.247], [5.885, 5.416, 10.703], [6.348, 2.477, 11.674], [10.113, 4.796, 7.375], [2.876, 5.554, 7.081], [8.895, 7.682, 9.118], [6.925, 2.108, 10.162], [7.195, 3.406, 12.634], [4.805, 9.61, 11.1], [8.852, 8.798, 11.759], [9.824, 1.989, 12.461], [8.03, 8.326, 7.914], [3.312, 5.445, 11.203], [1.516, 6.285, 6.496], [0.691, 10.224, 17.151], [0.193, 0.666, 11.972], [4.183, 9.732, 8.413], [6.039, 1.011, 12.393], [0.881, 2.665, 6.28], [4.234, 6.1, 6.357], [9.247, 8.797, 10.204], [5.965, 9.745, 16.324], [3.055, 7.934, 10.179], [2.476, 6.394, 10.184], [3.01, 3.944, 6.887], [10.464, 6.344, 7.036], [6.355, 4.455, 5.673], [4.367, 0.51, 7.45], [9.655, 4.859, 12.232], [0.217, 0.825, 10.314], [6.363, 6.339, 9.49], [2.219, 2.569, 7.199], [7.271, 3.165, 6.087], [0.381, 2.212, 9.489], [5.582, 7.754, 9.464], [9.401, 7.14, 6.03], [5.075, 1.674, 8.353], [3.665, 10.188, 20.017], [9.201, 10.101, 24.129], [4.008, 7.444, 20.88], [10.372, 4.741, 19.553], [5.7, 8.638, 22.736], [9.026, 3.096, 19.94], [2.201, 0.86, 22.549], [2.201, 3.386, 22.737], [7.451, 0.895, 24.505], [0.746, 4.431, 15.083], [2.081, 5.479, 16.092], [5.0, 1.458, 18.38], [7.45, 7.519, 23.025], [3.949, 6.145, 24.497], [6.868, 5.111, 16.109], [3.269, 2.366, 17.276], [2.201, 10.103, 24.13], [3.952, 8.953, 24.557], [9.199, 0.855, 22.546], [6.028, 6.999, 19.816], [7.664, 7.662, 20.938], [10.159, 6.553, 17.347], [7.83, 6.408, 18.732], [5.238, 5.28, 19.373], [4.77, 9.722, 18.066], [3.951, 0.895, 24.5], [2.201, 8.636, 22.738], [3.858, 2.259, 20.895], [5.701, 6.112, 22.544], [2.049, 1.084, 20.372], [3.95, 2.27, 23.03], [9.2, 3.381, 22.741], [5.701, 4.854, 24.126], [7.448, 3.705, 24.555], [3.949, 7.521, 23.027], [0.014, 1.663, 17.167], [7.45, 8.953, 24.552], [1.142, 5.391, 17.963], [9.397, 1.25, 18.865], [0.452, 3.702, 24.555], [7.418, 1.867, 20.791], [5.702, 10.104, 24.129], [9.202, 8.632, 22.738], [0.448, 6.143, 24.505], [9.131, 6.196, 20.377], [1.76, 1.736, 18.558], [9.204, 6.105, 22.545], [2.268, 8.302, 20.076], [2.195, 6.109, 22.547], [3.951, 3.704, 24.555], [0.375, 2.216, 20.943], [8.595, 5.175, 17.16], [0.45, 7.516, 23.031], [3.358, 0.242, 16.694], [5.558, 1.085, 20.329], [8.166, 3.494, 18.155], [0.451, 8.952, 24.557], [7.45, 6.146, 24.497], [6.315, 9.936, 19.528], [2.2, 4.853, 24.129], [7.45, 2.268, 23.031], [0.33, 7.476, 20.868], [0.958, 9.916, 20.284], [0.451, 2.267, 23.029], [5.7, 3.387, 22.735], [8.049, 4.608, 20.752], [4.527, 3.24, 16.038], [10.492, 3.869, 17.022], [5.703, 0.861, 22.548], [9.201, 4.852, 24.129], [0.448, 0.893, 24.501], [2.204, 6.465, 19.256], [6.89, 1.975, 16.399], [3.379, 4.838, 20.525], [9.752, 8.946, 15.378], [9.222, 1.111, 15.871], [2.742, 8.765, 18.06], [1.71, 2.476, 15.865], [9.072, 10.101, 20.415], [3.256, 1.846, 13.741], [2.935, 4.117, 18.289], [4.856, 7.448, 15.431], [7.383, 7.945, 14.752], [9.3, 4.981, 15.103], [4.661, 5.556, 16.882], [1.936, 8.821, 15.406], [5.261, 7.774, 18.216], [3.088, 7.576, 13.606], [7.389, 5.497, 13.821], [1.19, 3.583, 13.236]]}, "structure_after_r2SCAN": {"cell_angstrom": [10.5, 10.5, 30.0], "elements": "O Si O O O O O O O O O O O Si Si Si O O Si Si O O O O Si Si O Si Si O Si O Si O O O O Si O Si Si O O O Si O O O O O Si O O O O O O O Si O Si O Si O O Si Si Si Si O O O O Hf O O O Hf O O O Hf O O Hf O O Hf Hf O O Hf O O O O Hf O O O O Hf Hf O Hf O Hf Hf O Hf O O O Hf O O Hf O O Hf O O O Hf Hf O Hf O O O O Hf Hf O O Hf O O O O O Hf O O Ba La Ba O O O La Ba O O O O La O O Ba La O", "tags": "100110001110111100110010000011100110110001111101011010011110000111001100121121222111221122211111122121222221211212221121221121112212211221112221111111111111111111", "positions_angstrom": [[7.275, 9.126, 11.765], [8.002, 7.991, 6.329], [7.133, 3.147, 7.7], [7.962, 6.553, 9.786], [1.031, 6.535, 10.862], [8.863, 3.274, 5.792], [6.727, 7.056, 5.942], [1.797, 2.548, 8.779], [9.358, 7.448, 12.323], [5.427, 9.476, 13.609], [5.096, 5.518, 13.149], [3.029, 1.208, 6.865], [9.644, 10.055, 12.45], [5.963, 9.979, 12.175], [10.539, 3.544, 12.078], [6.17, 8.774, 14.997], [7.755, 9.486, 5.667], [6.931, 1.698, 5.443], [4.785, 4.896, 11.724], [2.43, 9.875, 16.554], [6.109, 5.636, 8.075], [7.339, 0.576, 7.803], [0.298, 3.503, 10.482], [2.779, 5.827, 8.681], [5.842, 5.8, 6.488], [6.678, 1.872, 8.57], [9.803, 2.257, 8.248], [6.895, 0.259, 6.245], [4.415, 8.819, 9.734], [0.967, 6.406, 13.542], [0.104, 6.353, 12.211], [10.271, 7.116, 8.46], [10.006, 3.238, 6.929], [1.587, 0.488, 12.619], [4.874, 3.249, 11.594], [5.298, 10.439, 6.247], [5.9, 5.416, 10.664], [6.411, 2.554, 11.654], [10.113, 4.796, 7.375], [2.876, 5.554, 7.081], [8.895, 7.682, 9.118], [6.955, 2.157, 10.137], [7.272, 3.488, 12.586], [4.823, 9.709, 11.037], [8.866, 8.88, 11.702], [9.868, 2.121, 12.452], [8.03, 8.326, 7.914], [3.34, 5.469, 11.203], [1.516, 6.285, 6.496], [0.983, 10.466, 16.949], [0.178, 0.758, 11.994], [4.183, 9.732, 8.413], [6.136, 1.077, 12.339], [0.881, 2.665, 6.28], [4.234, 6.1, 6.357], [9.289, 8.833, 10.152], [6.245, 9.974, 16.112], [3.107, 7.948, 10.175], [2.516, 6.414, 10.176], [3.01, 3.944, 6.887], [10.464, 6.344, 7.036], [6.355, 4.455, 5.673], [4.367, 0.51, 7.45], [9.714, 4.97, 12.165], [0.234, 0.882, 10.337], [6.376, 6.356, 9.479], [2.219, 2.569, 7.199], [7.271, 3.165, 6.087], [0.374, 2.242, 9.482], [5.617, 7.781, 9.459], [9.401, 7.14, 6.03], [5.075, 1.674, 8.353], [4.007, 10.485, 19.816], [9.531, 10.426, 23.883], [4.32, 7.722, 20.643], [10.665, 5.047, 19.319], [6.031, 8.963, 22.49], [9.332, 3.392, 19.734], [2.531, 1.186, 22.303], [2.532, 3.711, 22.492], [7.782, 1.22, 24.259], [0.971, 4.608, 14.903], [2.33, 5.706, 15.835], [5.272, 1.744, 18.125], [7.78, 7.844, 22.78], [4.279, 6.47, 24.251], [7.098, 5.329, 15.958], [3.564, 2.617, 17.064], [2.532, 10.428, 23.885], [4.282, 9.278, 24.311], [9.529, 1.18, 22.3], [6.339, 7.238, 19.63], [7.988, 7.985, 20.687], [10.428, 6.821, 17.08], [8.125, 6.682, 18.506], [5.522, 5.532, 19.165], [5.086, 10.004, 17.862], [4.281, 1.22, 24.255], [2.531, 8.961, 22.492], [4.174, 2.583, 20.644], [6.032, 6.437, 22.298], [2.37, 1.369, 20.145], [4.281, 2.595, 22.784], [9.531, 3.706, 22.495], [6.031, 5.179, 23.88], [7.778, 4.03, 24.31], [4.28, 7.846, 22.782], [0.303, 1.895, 16.958], [7.78, 9.278, 24.306], [1.411, 5.675, 17.722], [9.714, 1.542, 18.67], [0.782, 4.027, 24.31], [7.736, 2.19, 20.568], [6.032, 10.429, 23.883], [9.533, 8.957, 22.492], [0.778, 6.468, 24.26], [9.444, 6.498, 20.15], [2.065, 1.967, 18.325], [9.534, 6.43, 22.299], [2.581, 8.587, 19.852], [2.525, 6.434, 22.301], [4.282, 4.029, 24.309], [0.727, 2.55, 20.699], [8.847, 5.411, 16.971], [0.781, 7.841, 22.785], [3.639, 0.509, 16.412], [5.878, 1.405, 20.089], [8.432, 3.742, 17.963], [0.782, 9.277, 24.311], [7.78, 6.471, 24.251], [6.666, 10.298, 19.262], [2.531, 5.178, 23.883], [7.78, 2.593, 22.785], [0.652, 7.777, 20.621], [1.282, 10.206, 20.055], [0.782, 2.592, 22.784], [6.031, 3.712, 22.489], [8.351, 4.924, 20.528], [4.778, 3.475, 15.799], [10.769, 4.113, 16.85], [6.034, 1.186, 22.303], [9.531, 5.178, 23.883], [0.779, 1.218, 24.255], [2.503, 6.769, 18.974], [7.164, 2.242, 16.104], [3.629, 5.126, 20.304], [9.995, 9.104, 15.277], [9.492, 1.338, 15.688], [3.074, 9.076, 17.852], [1.947, 2.706, 15.659], [9.379, 10.382, 20.189], [3.359, 1.802, 13.654], [3.193, 4.374, 18.064], [5.083, 7.64, 15.348], [7.575, 8.141, 14.536], [9.49, 5.111, 14.936], [4.902, 5.774, 16.746], [2.196, 9.046, 15.222], [5.582, 8.07, 18.071], [3.264, 7.601, 13.555], [7.53, 5.653, 13.697], [1.319, 3.704, 13.054]]}, "run_times": ["melt and quench of 2 cells with the learned potential PET-MAD, 64 runs (162 atoms): 1,986 to 5,332 s each on 4 vCPUs (AMD EPYC, Intel Xeon).", "r²SCAN relaxation, 128 runs (162 atoms): 138 to 1,000 s each on 16 vCPUs (AMD EPYC, Intel Xeon).", "HSE06 single point, 4 runs (162 atoms): 457 to 751 s each on 16 vCPUs (AMD EPYC)."]}